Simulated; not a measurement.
{"formula": "Hf4Ti2In3", "space_group": "C2/m", "property": "electric field gradients and quadrupole couplings", "method": {"name": "r²SCAN", "program": "dft", "known_error": "In our tests on 74 crystals, none a known magnet or with a U, 83 quadrupole couplings lay typically 10% from the measured ones, but small ones can be far off, and in four salts with nearly degenerate d orbitals Fe's Mössbauer splittings were mostly 1.6 to 3 times too large."}, "notes": ["The gradients are for atoms at rest. Vzz is the tensor's principal value of largest size. A coupling is the size of eQVzz/h, for the isotope's tabulated quadrupole moment Q (Stone, IAEA, INDC(NDS)-0833, 2021). A site's number counts its element's sites in the structure's order.", "Spin–orbit coupling is left out, which can move the gradients at and beside Hf and In. In our tests it moved some heavy elements' by next to nothing, and Bi's in Bi₂Se₃ by over half.", "The gradients are those of the magnetic state, whose order, uneven filling of the orbitals or slight distortion can give a site a gradient or an asymmetry that the structure's symmetry forbids. Where it makes a site's atoms differ, the largest is given. An NQR line leaves out the hyperfine field of that order, which would split it."], "caution": "Some of these results are doubtful; see the notes after them.", "values": {"sites": {"Hf1": {"Vzz_1e21_V_per_m2": -4.46, "asymmetry": 1.0, "isotope": "177Hf", "quadrupole_coupling_size_MHz": 363, "highest_NQR_line_MHz": 69.5}, "Hf2": {"Vzz_1e21_V_per_m2": -15.6, "asymmetry": 0.5, "isotope": "177Hf", "quadrupole_coupling_size_MHz": 1275, "highest_NQR_line_MHz": 266}, "Ti": {"Vzz_1e21_V_per_m2": 2.18, "asymmetry": 0.81, "isotope": "49Ti", "quadrupole_coupling_size_MHz": 13.0, "highest_NQR_line_MHz": 2.6}, "In1": {"Vzz_1e21_V_per_m2": 13.8, "asymmetry": 0.11, "Vzz_axis": "towards a neighbouring In", "isotope": "115In", "quadrupole_coupling_size_MHz": 257, "highest_NQR_line_MHz": 42.8}, "In2": {"Vzz_1e21_V_per_m2": -7.62, "asymmetry": 0.1, "Vzz_axis": "along b", "isotope": "115In", "quadrupole_coupling_size_MHz": 142, "highest_NQR_line_MHz": 23.7}}}, "structure": {"cell": {"a": 13.883, "b": 4.072, "c": 6.983, "beta": 109.01}, "sites": [["Hf", "4i", 0.2237, 0, 0.3276], ["Hf", "4i", 0.4447, 0, 0.6678], ["Ti", "4i", 0.3314, 0, 1.0003], ["In", "2a", 0, 0, 0], ["In", "4i", 0.1178, 0, 0.6764]], "relaxed_in": "r²SCAN", "starting_structure": "a calculated one from the Alexandria database"}, "ground_state": {"method": "r²SCAN", "program": "dft", "energy_above_hull_meV_per_atom": 34, "magnetic_order": "antiferromagnetic"}, "notes_on_the_results": {"notes": ["By Löwdin's projections, In1's p orbital along the axis of Vzz holds 0.73 electrons, and the two across it 0.94 each on average; In2's p orbital along the axis of Vzz holds 0.92 electrons, and the two across it 0.83 each on average. These counts move charge from anions to cations, so they compare only between sites with like neighbours, and to about 0.03 electron. In our tests such counts followed large changes of a gradient, but not always those of about 10%.", "At Hf1, Hf2 and Ti, a coarser mesh of k-points may change the gradient by up to a quarter, or by 0.04 × 10²¹ V/m² where it is small.", "Where the asymmetry is near 1, Vzz's sign and axis say little.", "The remaining notes are on the crystal's structure and ground state.", "Only some starts reach its moments, and DFT often gives such a metal moments that the real one lacks, so this one's may not be real."]}, "run_times": {"this_property": ["r²SCAN single point with electric field gradients, 2 runs (9 atoms, spin-polarised): 5.3 min (1,024 k-points) and 8.8 min (2,160 k-points) on 16 vCPUs (AMD EPYC).", "r²SCAN single point (9 atoms, 525 k-points, spin-polarised): 3.2 min on 16 vCPUs (AMD EPYC).", "Together these used 4.6 vCPU-hours."]}}